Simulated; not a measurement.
{"formula": "ZrPdAuGa", "space_group": "F-43m", "property": "Bader charges", "method": {"name": "r²SCAN, with Bader's analysis of the density", "program": "our DFT code", "known_error": "In our tests on over 100 crystals, our DFT code's and VASP's mean charges of an element differed by 0.01 e in the median, and by about 0.3 e at most, in perchlorates, where our DFT code's match a calculation with all the electrons."}, "notes": ["A Bader charge is not an oxidation state: in a salt it's usually smaller, and in an alloy it also counts how the atoms share the space.", "Our own script averages the atoms' charges, and gives any maximum of the density on a bond between two like atoms of a non-metal or metalloid to those atoms.", "Electrons between the atoms, as in an electride, count as an atom's unless the density has a maximum there.", "The values leave out spin–orbit coupling."], "structure": {"cell": {"a": 6.514}, "sites": [["Zr", "4a", 0, 0, 0], ["Pd", "4c", 0.25, 0.25, 0.25], ["Au", "4d", 0.75, 0.75, 0.75], ["Ga", "4b", 0.5, 0.5, 0.5]], "relaxed_in": "r²SCAN", "starting_structure": "a calculated one from the Alexandria database"}, "values": {"mean_charges_e": {"Zr": 1.76, "Pd": -0.88, "Au": -1.14, "Ga": 0.26}, "mean_basin_volumes_Å3": {"Zr": 13.1, "Pd": 19.3, "Au": 21.9, "Ga": 14.8}}, "ground_state": {"method": "r²SCAN", "program": "our DFT code", "energy_above_hull_meV_per_atom": 109, "magnetic_order": "none"}, "run_times": {"this_property": ["Our DFT code, r²SCAN single point with Bader charges (4 atoms, 15×15×15 k-mesh): 14 s on 4 vCPUs (AMD EPYC)."]}}